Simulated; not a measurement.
{"material": "amorphous Si₂N₂O", "defect": "interstitial Na", "method": "These results are calculated by density functional theory, in the hybrid HSE06 unless a key names another functional. The film is modelled by 6 periodic cells, with no surface, which were chosen from 32 for a low energy, a wide gap and few dangling bonds. First the learned potential PET-MAD-S 1.6 quenched 1 from the melt at about 60 K/ps, with springs to keep hot anions from pairing; learned NEP potentials quenched 5 from the melt at about 4 K/ps and a chosen density, with springs against gas molecules, and the learned PET-MAD-S 1.6 annealed those. r²SCAN then aged each by keeping whichever of over 100 local disturbances lowered it, and r²SCAN+rVV10 relaxed it to zero stress. Plain r²SCAN then relaxed its atoms once more. Each site is a random hollow of a cell. The film only relaxes about the defect, and isn't melted or annealed with it, so an impurity that was there during growth may be bonded otherwise. The search can move the defect by a bond or more, and to another place at each charge. Our plane-wave PAW DFT code relaxed each charge at fixed volume and spin, first in r²SCAN (500 eV) from distorted starts and from the neighbouring charges' structures, and then in HSE06 (450 eV) from the best of those, at the k-point (¼, ¼, ¼), with Γ too for the band edges. Spin–orbit coupling and zero-point motion are left out. Charged cells have Kumagai and Oba's correction, and vertical levels that of Gake et al., both in our own code, with the film's dielectric constants from perturbation theory in r²SCAN, at Γ in one to three of its cells.", "known_error": "In our tests, mostly on vacancies, H and main-group guests in oxides and nitrides, a site's thermodynamic level in HSE06 moved by 0.05 eV in VASP at the same structures (root mean square), by 0.2 in a cell four times as large, and by 0.2 with 60% more starts, which moved a mean of six sites by 0.1. Most hardly moved, and a few by 1 eV or more. Those starts moved HSE06's vertical levels by 0.4 eV, and formation energies in both HSE06 and r²SCAN by 0.2, apart from two sites in Si₃N₄. Where we compared them, HSE06's gaps of such cells lay from about 1.5 eV under measured ones (SiO₂ and AlN) to about 1 over (Nb₂O₅), so whether a level near an edge is in a real film's gap isn't settled.", "check_against_measurements": "We found no measured level of an identified defect in an amorphous nitride. In HSE06, eleven vertical levels in amorphous oxides were 0.9 eV from measured absorption, photoemission and detrapping energies (root mean square), which misses our bar of 0.6, though an absorption also has the attraction that these leave out. The error in a change was 1.2 eV, against 2.1 for predicting none. HSE06's thermodynamic levels in two silicate glasses failed against redox potentials in melts: under 80% of pairs were in order, and changes were worse than predicting none. A melt compensates each charge and these cells don't, and the errors follow the defect's charge, by about 1 eV for each unit.", "definitions": "A level is the Fermi level at which two relaxed charges are equal in energy, whatever barrier lies between them. A vertical level keeps the atoms of its first charge, and has no attraction between electron and hole. Each method's edges are its own highest filled and lowest empty levels of the same cell with nothing added. They can be tail states, and they and the film's own traps can lie on the miscoordinated atoms that a fast quench leaves. U is the level at which a charge gains an electron less that at which it loses one. It is given only at sites where every carrier is on or beside the defect, and the spin on the Na changes in both steps with no bond between anions made or broken, so its mean needn't be the difference of the mean levels. A carrier counts as spread if under about half of it lies in a sphere of 15 atoms' volume. So small a cell can't hold a shallow, hydrogen-like state. A state with no unpaired electron is spin-restricted. Each method has its own state of each charge, which is the lowest that it found, except that one with a spread carrier has to be 0.7 eV lower to count, and one with a carrier trapped elsewhere 0.5 eV. Charges that weren't tried can be lower, as the film itself can trap further carriers. A bond is any contact within 0.45 Å of the covalent radii's sum that no third atom bridges at over 80°. Formation energies have the Fermi level at the method's own valence edge, and exchange atoms with bcc Na. They leave out what the glass itself gained, where undoing the defect shows a gain. If the Na held all the change, its formal valence would be the charge. An atom's spin or share is that in its Voronoi cell.", "charges_tried": ["+1", "0"], "site": "3 of 6", "place_angstrom": [5.1, 3.38, 1.02], "the_host_cells_atoms_by_number_of_bonds_in_r2scan": {"N": {"2": 1, "3": 42, "4": 1}, "O": {"2": 22}, "Si": {"4": 44}}, "structure_before_relaxing_made_from_the_r2scan_host": {"lattice_angstrom": [[10.882, 0.043, 0.028], [0.043, 10.531, -0.112], [0.028, -0.112, 10.928]], "positions_angstrom": {"N1": [3.54, 1.75, 7.59], "N2": [4.37, 1.35, 4.31], "N3": [6.91, 5.54, 5.62], "N4": [8.77, 7.48, 9.7], "N5": [7.25, 0.51, 3.97], "N6": [9.35, 7.92, 1.51], "N7": [2.83, 6.59, 3.69], "N8": [6.58, 8.0, 3.61], "N9": [4.87, 3.47, 5.88], "N10": [1.33, 0.74, 10.61], "N11": [2.66, 8.43, 6.0], "N12": [3.5, 10.51, 1.54], "N13": [9.22, 5.3, 0.28], "N14": [0.47, 10.29, 5.78], "N15": [8.69, 10.05, 10.65], "N16": [6.85, 6.48, 1.31], "N17": [10.92, 7.11, 3.71], "N18": [3.89, 5.09, 1.37], "N19": [2.04, 6.16, 10.32], "N20": [1.95, 9.88, 8.11], "N21": [6.34, 1.31, 6.62], "N22": [5.47, 5.63, 9.98], "N23": [1.88, 7.98, 1.6], "N24": [10.77, 5.55, 8.6], "N25": [2.93, 4.0, 3.85], "N26": [4.69, 7.68, 1.34], "N27": [8.09, 1.67, 8.77], "N28": [4.8, 7.43, 5.56], "N29": [6.72, 2.89, 4.08], "N30": [7.58, 9.65, 8.17], "N31": [2.05, 2.85, 5.73], "N32": [10.25, -0.04, 8.55], "N33": [5.35, 5.42, 3.75], "N34": [8.02, 5.11, 8.52], "N35": [9.54, 5.86, 6.01], "N36": [0.86, 2.49, 1.92], "N37": [0.3, 8.65, 10.29], "N38": [3.69, 9.12, 3.49], "N39": [1.55, 3.73, 10.6], "N40": [7.3, 3.44, 10.73], "N41": [10.88, 4.27, 4.09], "N42": [4.73, 9.72, 7.41], "N43": [5.84, 3.13, 8.7], "N44": [8.96, 3.05, 2.29], "O45": [6.29, 0.71, 10.39], "O46": [0.34, 7.77, 7.07], "O47": [1.95, 0.72, 3.89], "O48": [6.03, 8.27, 9.91], "O49": [2.86, 8.91, 10.51], "O50": [10.34, 1.63, 4.09], "O51": [3.95, 7.26, 8.25], "O52": [1.28, 5.48, 6.0], "O53": [9.19, 1.22, 6.46], "O54": [0.64, 2.01, 7.7], "O55": [7.22, 1.41, 1.57], "O56": [8.78, 5.78, 3.1], "O57": [8.95, 8.87, 4.18], "O58": [8.04, 3.49, 6.53], "O59": [10.03, 2.57, 10.71], "O60": [1.28, 5.42, 1.89], "O61": [6.84, 9.31, 5.75], "O62": [6.55, 7.17, 7.9], "O63": [6.74, 9.43, 1.44], "O64": [3.84, 0.51, 9.84], "O65": [0.08, 9.72, 2.98], "O66": [2.2, 4.15, 8.12], "Si67": [9.97, 5.73, 4.25], "Si68": [1.35, 4.88, 9.32], "Si69": [1.69, 7.78, 10.83], "Si70": [1.44, 6.79, 2.74], "Si71": [4.1, 8.18, 6.9], "Si72": [7.39, 8.16, 8.93], "Si73": [6.05, 1.45, 4.75], "Si74": [6.26, 7.97, 1.94], "Si75": [8.14, 5.13, 6.73], "Si76": [8.88, 3.58, 0.58], "Si77": [2.27, 5.05, 0.65], "Si78": [10.57, 2.9, 3.01], "Si79": [2.83, 0.15, 0.1], "Si80": [5.19, 6.1, 0.76], "Si81": [2.08, 2.7, 7.38], "Si82": [3.43, 8.73, 1.81], "Si83": [6.05, 4.27, 4.82], "Si84": [6.04, 6.73, 4.68], "Si85": [7.97, 2.02, 7.12], "Si86": [0.76, 10.09, 9.39], "Si87": [3.78, 5.25, 3.12], "Si88": [1.28, 9.05, 6.69], "Si89": [0.08, 6.16, 6.92], "Si90": [3.43, 7.88, 4.6], "Si91": [3.47, 0.17, 8.29], "Si92": [5.33, 7.04, 9.05], "Si93": [7.73, 2.02, 2.98], "Si94": [10.62, 0.82, 7.11], "Si95": [6.78, 2.12, 9.77], "Si96": [1.5, 4.24, 4.89], "Si97": [6.36, 10.09, 7.05], "Si98": [6.67, 4.49, 9.46], "Si99": [7.17, 0.12, 0.64], "Si100": [3.39, 0.25, 3.37], "Si101": [0.43, 0.3, 4.22], "Si102": [3.54, 2.79, 4.89], "Si103": [10.03, 8.44, 3.06], "Si104": [8.55, 6.32, 1.54], "Si105": [0.7, 2.42, 0.31], "Si106": [5.05, 2.54, 7.3], "Si107": [9.27, 5.8, 9.52], "Si108": [8.68, 0.1, 9.11], "Si109": [9.56, 8.53, 10.86], "Si110": [7.42, 9.37, 4.25], "Na111": [5.1, 3.38, 1.02]}}, "gap_in_hse06_ev": 4.23, "gap_in_r2scan_ev": 3.28, "levels": [{"charges": "+1/0", "above_valence_edge_in_hse06_ev": 3.07, "below_conduction_edge_in_hse06_ev": 1.17, "above_valence_edge_in_r2scan_ev": 2.28, "notes_on_hse06": ["Here the spin changes on the atoms beside the Na, and hardly on the Na itself."]}], "vertical_levels": [{"from_charge": "0", "to_charge": "+1", "above_valence_edge_in_hse06_ev": -0.15, "below_conduction_edge_in_hse06_ev": 4.38, "notes_on_hse06": ["Here it lies within the valence band."]}], "states_in_hse06": [{"charge": "+1", "unpaired_electrons": 0, "lowest_of_the_charges_tried_at_fermi_levels": "below 3.07 eV", "formation_energy_in_r2scan_ev": -2.0, "correction_included_in_hse06_ev": 0.42, "bonds_of_the_added_Na": "O at 2.49, N at 2.66 Å", "unpaired_electrons_tried_in_either_method": [0], "starts": {"HSE06": 1, "r²SCAN": 9}, "largest_force_ev_per_angstrom": 0.009, "relaxed_positions_of_atoms_that_moved_over_0.15_angstrom": {"O55": [7.07, 1.43, 1.61], "Na111": [4.86, 2.54, 1.34]}}, {"charge": "0", "unpaired_electrons": 1, "carriers": "on or beside the defect", "lowest_of_the_charges_tried_at_fermi_levels": "above 3.07 eV", "formation_energy_in_r2scan_ev": 0.28, "bonds_of_the_added_Na": "N at 2.60, O at 2.73, N at 2.77, Si at 3.17 Å", "atoms_with_most_spin": [{"atom": "Si93", "spin": 0.55, "from_the_added_atom_angstrom": 3.2, "bonds": "O at 1.64, N at 1.71, N at 1.74, Na at 3.17 Å"}, {"atom": "N29", "spin": 0.1, "from_the_added_atom_angstrom": 3.6, "bonds": "Si at 1.73, Si at 1.74, Si at 1.75 Å"}], "unpaired_electrons_tried_in_either_method": [1], "starts": {"HSE06": 1, "r²SCAN": 15}, "largest_force_ev_per_angstrom": 0.044, "relaxed_positions_of_atoms_that_moved_over_0.15_angstrom": {"N2": [4.3, 1.46, 4.22], "N5": [6.59, 0.03, 4.0], "N8": [6.58, 7.8, 3.64], "N13": [9.3, 5.42, 0.21], "N29": [6.82, 2.79, 4.17], "N30": [7.47, 9.7, 8.33], "N44": [9.0, 3.37, 2.16], "O45": [6.42, 0.93, 10.83], "O55": [7.83, 1.13, 2.03], "O61": [7.02, 9.03, 5.98], "Si73": [6.0, 1.33, 4.67], "Si76": [8.99, 3.73, 0.47], "Si93": [7.51, 2.64, 2.58], "Si99": [7.39, 0.13, 0.88], "Si110": [7.29, 9.18, 4.38], "Na111": [4.6, 2.51, 1.34]}}]}